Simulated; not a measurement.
{"formula": "KAl(CO3)(OH)2", "space_group": "Cmcm", "property": "Seebeck coefficient against doping and temperature", "of": {"carriers": "electrons"}, "method": {"name": "Boltzmann equation at a constant relaxation time, on r²SCAN's bands with spin–orbit coupling", "program": "The DFT code and BoltzTraP2 26.3.1", "known_error": "In our only tests with gaps over 1 eV in r²SCAN, on three oxides and TiCoSb, whose gaps reach 2.2 eV, it fell short of all 14 measured coefficients, typically by a third."}, "notes": ["BoltzTraP2 interpolated the bands from 84 k-points that symmetry leaves distinct, and misses further points near the edges by about 1 meV.", "Each mass is that of one parabolic band with as many electrons and the same conductivity or Seebeck coefficient.", "The values without an axis are for grains of all orientations side by side.", "While one sign of carrier conducts, the coefficient depends on how the relaxation time changes with energy, and not on its length. The second set of values has scattering in proportion to the density of states, which in doped crystals missed measurements by more, nearly always falling short, and sometimes had the wrong sign.", "Doping only moves the Fermi level in the static crystal's bands, which is crude at 10²¹ per cm³. Phonon drag and polarons are left out, and whether the crystal can be so doped or so heated isn't calculated.", "The remaining notes are on the crystal's structure and ground state.", "The gap in r²SCAN is typically 20 to 30% too narrow, by our tests."], "structure": {"cell": {"a": 6.272, "b": 11.956, "c": 5.641}, "sites": [["K", "4c", 0, 0.3419, 0.25], ["Al", "4a", 0, 0, 0], ["H", "8g", 0.2127, 0.5803, 0.25], ["C", "4c", 0, 0.788, 0.25], ["O", "4c", 0, 0.6819, 0.25], ["O", "8f", 0, 0.1584, 0.5505], ["O", "8g", 0.1998, 0.0131, 0.25]], "relaxed_in": "r²SCAN", "starting_structure": "a calculated one from the Materials Project"}, "values": {"net_doping_per_cm3": [1e+18, 1e+19, 1e+20, 1e+21], "seebeck_coefficient_microvolt_per_K": {"300 K": [-432, -239, -85, -49], "600 K": [-535, -339, -166, -76], "900 K": [-616, -420, -236, -104]}, "seebeck_coefficient_with_scattering_by_density_of_states_microvolt_per_K": {"300 K": [-379, -191, -49, 65], "600 K": [-469, -273, -95, 50], "900 K": [-532, -335, -146, 15]}, "seebeck_coefficient_by_axis_microvolt_per_K": {"a": {"300 K": [-426, -232, -72, 22], "600 K": [-508, -311, -126, 2], "900 K": [-569, -371, -182, -41]}, "b": {"300 K": [-434, -242, -90, -48], "600 K": [-541, -345, -172, -68], "900 K": [-619, -422, -237, -93]}, "c": {"300 K": [-434, -241, -90, -63], "600 K": [-546, -351, -182, -99], "900 K": [-638, -442, -259, -127]}}, "conductivity_over_relaxation_time_1e18_per_ohm_m_s": {"300 K": [0.044, 0.44, 4.1, 21], "600 K": [0.039, 0.39, 3.5, 18], "900 K": [0.029, 0.28, 2.6, 15]}, "conductivity_over_relaxation_time_by_axis_1e18_per_ohm_m_s": {"a": {"300 K": [0.037, 0.36, 3.1, 5.6], "600 K": [0.029, 0.29, 2.3, 5.4], "900 K": [0.018, 0.17, 1.5, 4.9]}, "b": {"300 K": [0.048, 0.48, 4.7, 28], "600 K": [0.045, 0.44, 4.1, 23], "900 K": [0.033, 0.33, 3.0, 18]}, "c": {"300 K": [0.048, 0.48, 4.6, 30], "600 K": [0.045, 0.44, 4.2, 27], "900 K": [0.035, 0.35, 3.3, 23]}}, "fermi_level_above_the_conduction_band_bottom_eV": {"300 K": [-0.06, 0.0, 0.12, 0.32], "600 K": [-0.19, -0.07, 0.08, 0.29], "900 K": [-0.36, -0.18, 0.02, 0.25]}, "conductivity_mass_in_electron_masses": {"300 K": [0.63, 0.64, 0.68, 1.3], "600 K": [0.72, 0.72, 0.8, 1.5], "900 K": [0.98, 0.99, 1.1, 1.9]}, "seebeck_mass_in_electron_masses": {"300 K": [0.62, 0.62, 0.65, 1.6], "600 K": [0.69, 0.69, 0.76, 1.3], "900 K": [0.86, 0.87, 0.94, 1.3]}, "highest_power_factor_over_relaxation_time_1e10_W_per_m_K2_s": {"300 K": 5.3, "600 K": 12, "900 K": 18}, "doping_at_that_power_factor_per_cm3": {"300 K": 9e+20, "600 K": 6e+20, "900 K": 4e+20}, "seebeck_coefficient_at_that_power_factor_microvolt_per_K": {"300 K": -52, "600 K": -94, "900 K": -144}, "with_a_coefficient_of_at_least_100_microvolt_per_K": {"highest_power_factor_over_relaxation_time_1e10_W_per_m_K2_s": {"300 K": 3.2, "600 K": 12}, "doping_at_that_power_factor_per_cm3": {"300 K": 4e+19, "600 K": 4e+20}, "seebeck_coefficient_at_that_power_factor_microvolt_per_K": {"300 K": -130, "600 K": -101}}, "gap_of_these_bands_eV": 5.99}, "ground_state": {"method": "r²SCAN", "program": "dft", "energy_above_hull_meV_per_atom": 0, "magnetic_order": "none"}, "notes_on_the_results": {"notes": ["The bands have a gap of 5.99 eV, against a gap of 5.99 eV without spin–orbit coupling.", "Within 0.3 eV of their bottom, the conduction bands have minima at Γ (one valley).", "The highest power factor is sought among the dopings of 10¹⁷ to 10²¹ per cm³ that give the coefficient the carriers' own sign, and leave the Fermi level within 0.5 eV of the gap. At 300 and 600 K its coefficient is under 100 μV/K in size, so the carriers' own conduction of heat would leave a poor thermoelectric."]}, "run_times": {"this_property": ["r²SCAN+SOC single point with band energies, 3 runs (20 atoms, 48 k-points): from 10 s (bands at 21 k-points) to 11 s (bands at 49 k-points) on 16 vCPUs (AMD EPYC), summing to 32 s.", "BoltzTraP2, band interpolation and Boltzmann transport (20 atoms, 11 bands, 84 irreducible k-points): 6 s on 4 vCPUs (Intel Xeon).", "BoltzTraP2, band interpolation and search for valleys (20 atoms, 11 bands, 84 irreducible k-points): 2 s on 4 vCPUs (Intel Xeon).", "Together these used 9.1 vCPU-minutes."]}}